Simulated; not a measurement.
{"subject": "Diffusion of one Fe adatom on Ni(100)", "series": ["Adatoms on Ni(100), in which the adatom changes", "Fe adatoms on metals' fcc (100) faces, in which the substrate's metal changes"], "substrate": "The cell has Ni₈₀ and one adatom, in 10.05 × 10.05 Å at 90°, and is 23.0 Å high. It was cut from the fcc crystal (a = 3.554 Å in RPBE), with close-packed rows along x, and its lowest 32 atoms are held. In RPBE the slab's moments of over 0.3 μB are all parallel. The clean slab was relaxed in each semilocal method, also from one random shake, which found nothing lower by over 0.02 eV. No other reconstruction was tried, whatever the real face does.", "method": {"RPBE": "Plane-wave PAW in the DFT code, with a cutoff of 420 eV (the middle of a smooth one), 3 × 3 k-points centred on Γ, Gaussian smearing of 0.15 eV extrapolated to zero, and a dipole correction. Spin is collinear, with a free moment. Each site and saddle is converged to 0.03 eV/Å on DFT's own forces, and each saddle's DFT curvature along its path is negative or nearly zero, unless a doubt says otherwise. Forces had an SCF tolerance of 1e-6 eV an atom, which is looser than the default. Each energy had the default, and the program's search for lower electronic states. In a magnetic slab that search keeps the order of the slab's moments.", "r²SCAN+rVV10": "Converged in the same way at its own lattice constant (-2.5%), with a cutoff of 510 eV. Its points began at RPBE's, and it had no search of its own for other sites or paths.", "search": "The learned potential PET-OMat-S v1.0.0, corrected to this case's 15 RPBE points, proposed the structures. From 5 unlike places it found 1 site and traced 1 path between sites, and 2 exchanges with one surface atom, of which DFT followed the lowest if it came within about 0.6 eV of the hops. Every energy here is DFT's, but which sites a saddle joins, and the stability of each point in other directions, rest on that corrected potential.", "left_out": "The energies have no zero-point or thermal part, and no spin–orbit coupling. The cell is neutral, and the surface has no defects but those named."}, "known_errors": ["Against 87 measured barriers on flat faces, mostly of metals, r²SCAN+rVV10's median error is 26% (0.08 eV), more often too high than too low, which misses our mark of 20%. Between cases that share an adatom or a substrate and differ by over 0.1 eV, it has the right order in 169 of 186 pairs, with a mean error of 47% of the mean difference. The measurements have errors too, and those of different laboratories sometimes differ severalfold. On the 67 that all three have, the median errors are 25% in r²SCAN+rVV10, 26% in PBEsol and 19% in RPBE.", "Against 26 measured adsorption energies of metal atoms, nearly all on metals, r²SCAN+rVV10's median error is 26% (0.53 eV; always guessing the measured median gives 15%), and it binds too strongly in 21. That misses our mark of 10%.", "A harder search from other starts, begun on another potential, was made for 24 random cases of this sort. It changed none of 31 barriers by over 0.03 eV, and 2 more had a value in only one of the searches. Rearranged structures are only met by chance, and it met one over 0.1 eV below the usual search's lowest in 1 of those cases. In one its lowest site was 1.6 eV (20%) higher.", "In 15 random cases on flat metals, two more layers with a finer k-mesh and more vacuum changed barriers by a mean of 0.01 eV (2% of their mean size) and at most 0.03 eV, and adsorption energies by a mean of 0.04 eV (1% or less of their mean size) and at most 0.14 eV. In 1 case the larger cell gave no barrier. In one more the two cells' lowest sites were unlike structures, 2.8 eV apart.", "In 11 random cases on flat metals, a wider cell changed barriers by a mean of 0.01 eV (3% of their mean size) and at most 0.07 eV, and adsorption energies by a mean of 0.04 eV (1% of their mean size) and at most 0.11 eV. In one more the two cells' lowest sites were unlike structures, 1.1 eV apart."], "meanings": "An adsorption energy is from the clean slab and the free atom, and is negative where the atom binds. A barrier for hopping is the highest saddle on the lowest route that was found from the adatom's lowest site to a copy of it, less that site's energy. A structure counts as rearranged, and not as a site, if an atom of the slab has left its place, or if the adatom lies over 2 Å below where it would touch the slab from above (by covalent radii). In an exchange the adatom takes a surface atom's place, and that atom becomes the adatom. Its barrier also counts from the lowest site.", "energies_eV": {"barrier for hopping, in the easiest direction": {"RPBE": 0.701, "r²SCAN+rVV10": 0.728}, "barrier for exchange with a surface atom": {"RPBE": 1.063, "r²SCAN+rVV10": 1.21}, "adsorption energy": {"RPBE": -3.837, "r²SCAN+rVV10": -4.544}}, "rates_per_second": {"about": "At 25, 100, 250 and 400 °C, for crossing one copy of that saddle from the site that its barrier counts from, by transition-state theory with no tunnelling or recrossing. Every method takes RPBE's prefactors, which treat the adatom alone, on a held slab, as a quantum harmonic oscillator. The prefactors haven't been checked against measurements, and an error of 0.1 eV in a barrier changes a rate 49-fold at 25 °C and 5.6-fold at 400 °C.", "hopping, in the easiest direction": {"prefactor": "3.6e12, 3.6e12, 3.6e12, 3.6e12 (from vibrations of 4.2, 4.2 and 6.0 THz at the site, and 4.5 and 6.6 THz across the saddle)", "RPBE": "5.1e0, 1.2e3, 6.4e5, 2.0e7", "r²SCAN+rVV10": "1.8e0, 5.3e2, 3.5e5, 1.3e7"}, "exchange with a surface atom": {"prefactor": "3.6e12, 3.6e12, 3.6e12, 3.6e12 (assumed to be that for hopping in the easiest direction, so these rates may be tenfold off or more)", "RPBE": "3.9e-6, 1.6e-2, 2.1e2, 4.0e4", "r²SCAN+rVV10": "1.3e-8, 1.6e-4, 8.0e0, 3.2e3"}}, "routes_in_RPBE": {"barrier for hopping, in the easiest direction": "Routes of this height span the whole plane. On the corrected potential one of them has 1 move, of 2.5 Å, and advances by (2.5, 0.0) Å.", "barrier for exchange with a surface atom": "On the corrected potential the Ni atom that is pushed out ends 3.5 Å from where the adatom was."}, "sites_and_saddles_in_RPBE": {"lowest site": {"place": "a fourfold hollow", "nearest_neighbours_A": "3 Ni at 2.34, 1 Ni at 2.35", "height_over_the_clean_slab's_outermost_atom_A": 1.54, "most_displaced_atom_of_the_slab": "Ni, by 0.06 Å", "adatom's_Bader_charge_e": 0.31, "adatom's_Hirshfeld_moment_muB_along_the_top_layer's": 3.28, "change_in_the_work_function_eV": -0.37, "atoms_around_the_adatom_A": "Fe 0.00 0.00 0.00; Ni 1.27 1.28 -1.49; Ni 1.27 -1.28 -1.49; Ni -1.29 1.28 -1.49; Ni -1.29 -1.28 -1.49; Ni -0.01 0.00 -3.23; Ni 2.50 0.00 -3.25; Ni -0.01 2.51 -3.25; Ni -0.01 -2.52 -3.25; Ni -2.53 0.00 -3.25"}, "saddle of the hop": {"energy_over_the_lowest_site_eV": 0.701, "place": "a bridge", "nearest_neighbours_A": "2 Ni at 2.21", "height_over_the_clean_slab's_outermost_atom_A": 1.7, "most_displaced_atom_of_the_slab": "Ni, by 0.11 Å", "adatom's_Bader_charge_e": 0.34, "adatom's_Hirshfeld_moment_muB_along_the_top_layer's": 3.41, "change_in_the_work_function_eV": -0.46, "adatom's_rough_share_of_the_motion_along_the_path": 0.94, "atoms_around_the_adatom_A": "Fe 0.00 0.00 0.00; Ni -1.36 0.00 -1.74; Ni 1.36 0.00 -1.74; Ni -1.25 -2.48 -1.66; Ni -1.25 2.48 -1.66; Ni 1.25 -2.48 -1.66; Ni 1.25 2.48 -1.66; Ni 0.00 1.27 -3.42; Ni 0.00 -1.27 -3.42; Ni -3.78 0.00 -1.73; Ni 3.79 0.00 -1.73"}, "saddle of the exchange": {"energy_over_the_lowest_site_eV": 1.063, "nearest_neighbours_A": "3 Ni at 2.25, 1 Ni at 2.54, 1 Ni at 2.64", "height_over_the_clean_slab's_outermost_atom_A": 0.94, "most_displaced_atom_of_the_slab": "Ni, by 1.43 Å, with its neighbours 1 Fe at 2.25, 2 Ni at 2.26, 1 Ni at 2.58, 1 Ni at 2.60 Å", "adatom's_Bader_charge_e": 0.34, "adatom's_Hirshfeld_moment_muB_along_the_top_layer's": 3.13, "change_in_the_work_function_eV": -0.09, "adatom's_rough_share_of_the_motion_along_the_path": 0.36, "atoms_around_the_adatom_A": "Fe 0.00 0.00 0.00; Ni -0.90 1.84 -0.95; Ni 1.84 -0.90 -0.95; Ni -1.59 -1.59 -0.05; Ni 1.68 1.68 -0.91; Ni 0.41 0.41 -2.57; Ni -2.07 0.45 -2.61; Ni 0.45 -2.07 -2.61; Ni -0.73 -3.47 -0.95; Ni -3.47 -0.73 -0.95; Ni -2.04 -2.04 -2.57; Ni 1.74 -3.36 -0.96; Ni -3.36 1.74 -0.96; Ni 2.94 0.45 -2.68; Ni 0.45 2.94 -2.68"}, "end of the exchange": {"nearest_neighbours_A": "1 Ni at 2.36, 2 Ni at 2.49, 1 Ni at 2.50, 2 Ni at 2.52, 1 Ni at 2.55, 1 Ni at 2.56, 1 Ni at 2.57", "height_over_the_clean_slab's_outermost_atom_A": 0.09, "most_displaced_atom_of_the_slab": "Ni, by 2.39 Å, with its neighbours 1 Fe at 2.36, 1 Ni at 2.38, 2 Ni at 2.39 Å", "place": "in the place of the atom that it pushed out", "adatom's_Bader_charge_e": 0.4, "adatom's_Hirshfeld_moment_muB_along_the_top_layer's": 2.99, "change_in_the_work_function_eV": -0.26, "atoms_around_the_adatom_A": "Fe 0.00 0.00 0.00; Ni -1.28 -1.29 1.51; Ni 2.48 -0.03 -0.10; Ni -0.03 2.49 -0.10; Ni 1.22 1.22 -1.81; Ni -1.28 1.22 -1.80; Ni 1.22 -1.28 -1.80; Ni -1.28 -1.28 -1.79; Ni -2.56 -0.02 -0.05; Ni -0.02 -2.57 -0.06; Ni 2.47 2.47 -0.09; Ni 2.48 -2.54 -0.09; Ni -2.54 2.48 -0.09; Ni -0.03 -0.03 -3.59; Ni -2.56 -2.56 -0.06"}}, "clean_surface": {"work_function_eV": {"RPBE": 4.72, "r²SCAN+rVV10": 5.06}, "top_layer's_d_band_centre_from_the_Fermi_level_eV": {"RPBE": {"Ni": -1.35}}, "largest_Hirshfeld_moment_of_an_atom_muB": {"RPBE": 0.75, "r²SCAN+rVV10": 0.79}}, "free_atom": {"moment_muB": {"RPBE": 4.0, "r²SCAN+rVV10": 4.0}}, "run_times": ["r²SCAN+rVV10 relaxation of a bulk metal in the DFT code (1 atoms): 9 s on 8 vCPUs (AMD EPYC).", "r²SCAN+rVV10 relaxation of a clean slab (80 atoms): 512 s on 16 vCPUs (AMD EPYC).", "RPBE relaxation of a bulk metal in the DFT code (1 atoms): 8 s on 8 vCPUs (AMD EPYC).", "RPBE relaxation of a clean slab, 2 runs (80 atoms): 27 to 224 s each on 16 vCPUs (AMD EPYC).", "search for sites and paths on the learned potential PET-OMat-S v1.0.0 (81 atoms): 89 s on 8 vCPUs (Intel Xeon).", "RPBE single points that steer the search in the DFT code, 4 runs (81 atoms): 9 to 17 s each on one H100.", "search for sites and paths on the learned potential PET-OMat-S v1.0.0, corrected to the DFT points so far, 3 runs (81 atoms): 78 to 151 s each on 8 vCPUs (AMD EPYC, Intel Xeon).", "RPBE points that settle a minimum, and its search for lower states, in the DFT code, 2 runs (81 atoms): 29 to 51 s each on one H100.", "RPBE points that settle a saddle, and its search for lower states, in the DFT code, 2 runs (81 atoms): 48 to 58 s each on one H100.", "RPBE single point of a clean slab, with the search for lower states, in the DFT code (80 atoms): 217 s on 16 vCPUs (AMD EPYC).", "RPBE states of a free atom in the DFT code (1 atoms): 76 s on 8 vCPUs (AMD EPYC).", "RPBE single points for the adatom's vibrations in the DFT code, 2 runs (81 atoms): 27 to 32 s each on one H100.", "r²SCAN+rVV10 single point of a clean slab, with the search for lower states, in the DFT code (80 atoms): 424 s on 16 vCPUs (AMD EPYC).", "r²SCAN+rVV10 states of a free atom in the DFT code (1 atoms): 74 s on 8 vCPUs (AMD EPYC).", "r²SCAN+rVV10 points that settle a minimum, and its search for lower states, in the DFT code (81 atoms): 46 s on one H100.", "r²SCAN+rVV10 points that settle a saddle, and its search for lower states, in the DFT code, 2 runs (81 atoms): 59 to 60 s each on one H100."]}